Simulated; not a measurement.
{"step": "cyclo[CH(SiCl3)CHCHCHCH]* → (Cp)* + SiCl3*", "abbreviations": {"Cp": "cyclopentadienyl, C5H5"}, "face": "tetragonal MoSi₂(110)", "about": "Part of a network of reactions for the thermal atomic layer deposition of MoSi2 on itself. The slab was cut from the crystal at rev-vdW-DF2's lattice (a = 3.215, c = 7.867 Å), and is 6.8 Å thick, with its lowest 50% of atoms held and Mo and Si outermost. In rev-vdW-DF2 its surface energy is 8% above that of the lowest face that was tried, (112), at chemical potentials midway between those of the film's equilibria with its two neighbouring solids. In rev-vdW-DF2's tests of this slab with Cl, CO and an adatom, a finer k-mesh than the energies' moved an energy of adsorption by up to 0.005 eV (0.2%), a wider cell (where the site was the same) by 0.007 eV (0.3%), and more held layers by 0.04 eV (2.1%), where the percentages are of those energies' mean size. The film is taken to be this form of the crystal, though it may grow in another, or be amorphous.", "method": "Plane-wave PAW DFT in our DFT code. rev-vdW-DF2 made the structures and vibrations, from starts that learned potentials proposed, and r²SCAN+rVV10, optB88-vdW and RPBE are single points on those structures. optB88-vdW is close kin to rev-vdW-DF2, so their agreement shows little, and RPBE has no dispersion, so it binds large fragments too weakly. A star marks what is adsorbed. Each fragment is alone in its cell on a clean face, where a film that grows is crowded and rough. Energies are electronic, with no zero-point energy unless they say so. The slab is Mo28Si56, with its lowest 42 atoms held, in a cell of 1.25 nm² by 25 Å, with a dipole correction. Its k-mesh is 2×2 shifted for structures and 3×3 for energies, which are extrapolated from a Gaussian smearing of 0.2 eV. Each energy had a search for lower electronic states. rev-vdW-DF2's also tested for a magnet, and the other methods have spin only where it found one. Wavenumbers are with the slab held still, so by the reduced mass the stretch of a bond to one of its atoms is too low, by up to about half where that atom is much the lighter. Reactants and products are each at their lowest found, and apart, from runs that aren't among those timed here. For a metal complex that any cycle doses, a whole silane, H2, O2, O3 and N2O, that is only among the forms in which it lands from the gas. Free molecules and solids were relaxed in rev-vdW-DF2 too, in cells and meshes of their own, and each method has one cutoff for them and the slab. Atoms count as bonded within 1.22 times the sum of their covalent radii plus 0.1 Å, and hollows of different stacking aren't told apart.", "search": "The learned potential PET-MAD began 36 scans and 80 guesses with the bonds half made, and refined the lowest, which it also tried at 24 other places. Another learned potential climbed from 32 copies of the lowest tops. DFT tried 1 of the lowest paths, and a lower one may exist. Moves between sites and conformers are taken to be faster than the step. One calculator jumped between all these structures, which is the likely cause of any warning on its trajectory's energy.", "known_errors": ["Against 15 barriers of small molecules on Ru, Rh, Ir and NiAl, derived from measurements (three are those of functionals that match molecular beams, one of them RPBE), the mean absolute error was 0.41 eV (46% of the mean size) in rev-vdW-DF2, 0.50 (55%) in r²SCAN+rVV10, 0.35 (39%) in optB88-vdW and 0.16 (18%) in RPBE. On average rev-vdW-DF2 put the 7 from the gas 0.56 eV (77%) too low, the 5 splittings on the surface 0.29 eV (31%) too low and the 3 recombinations 0.28 eV (22%) too high. In rev-vdW-DF2, 29 differences between them of over 0.2 eV (0.87 on average) were 58% off, and 86% had the right sign. So rev-vdW-DF2 missed our pass mark (0.2 eV and 25%, with differences under 50% off and 85% right in sign). RPBE met it. Trends between faces are barely tested. No measured case had a halogen, a precursor or a large ligand, or was on Mo or a silicide.", "A random 162 steps were searched again on PET-MAD alone, about three times as hard and from another seed. In rev-vdW-DF2 its top was over 0.1 eV lower (about 14% of a typical barrier) in 24, and that much higher in 11. Only 10 of the lower ones were converged saddles that lead to the products, and those were at most 0.5 eV lower.", "As a test of the program alone, VASP made r²SCAN+rVV10 single points on the same structures for 1099 steps of smaller fragments without spin. Its barriers differed from our DFT code's by a mean 0.004 eV (0.6% of their mean size), and by at most 0.03."], "outcome": "The top is a saddle that was converged on DFT's forces, with a negative curvature along its mode. DFT relaxations from its two sides gave the structures before and after it. Those could stop at 0.05 eV/Å, so either may be a shelf and no true minimum. It's the highest point of a path of several stages, not all of which DFT followed.", "top_above_the_reactants_eV": {"rev-vdW-DF2": 0.59, "r²SCAN+rVV10": 0.99, "optB88-vdW": 0.51, "RPBE": 1.09, "range": "0.58 eV, 73% of their mean size (0.48 eV without RPBE)"}, "top_above_the_free_molecule_eV": {"rev-vdW-DF2": -1.23, "r²SCAN+rVV10": -0.94, "optB88-vdW": -1.26, "RPBE": 0.78, "range": "2.04 eV, 194% of their mean size (0.32 eV without RPBE)", "signs": "differ, but only by RPBE's"}, "reaction_energy_eV": {"rev-vdW-DF2": -0.78, "r²SCAN+rVV10": -0.54, "optB88-vdW": -0.68, "RPBE": -0.13, "range": "0.65 eV, 122% of their mean size (0.24 eV without RPBE)", "signs": "agree"}, "rates": {"about": "By transition-state theory, at kT/h over the highest in free energy of the top and the two sides, with no tunnelling, diffusion or count of equivalent paths. Where two fragments meet, a constant is per site, and is to be multiplied by both coverages. The adsorbate's atoms vibrate harmonically on a rigid slab, with imaginary modes and those under 50 cm⁻¹ raised to that, which understates the entropy of what is loosely bound.", "°C": [200, 300, 400], "forward": {"rev-vdW-DF2_zero_point_change_to_the_top_eV": -0.07, "rev-vdW-DF2_prefactor_over_the_top_at_300_°C_per_s": "1.3e+14", "log10_rate_constant_per_s": {"rev-vdW-DF2": [8.4, 9.5, 10.3], "r²SCAN+rVV10": [4.1, 6.0, 7.3], "optB88-vdW": [9.2, 10.2, 10.9], "RPBE": [3.1, 5.1, 6.6], "range": [6.1, 5.1, 4.3], "range_without_RPBE": [5.1, 4.2, 3.6]}}, "backward": {"rev-vdW-DF2_zero_point_change_to_the_top_eV": -0.02, "rev-vdW-DF2_prefactor_over_the_top_at_300_°C_per_s": "1.2e+14", "log10_rate_constant_per_s": {"rev-vdW-DF2": [-0.3, 2.3, 4.1], "r²SCAN+rVV10": [-2.0, 0.9, 2.9], "optB88-vdW": [1.6, 3.8, 5.4], "RPBE": [1.3, 3.6, 5.2], "range": [3.6, 2.9, 2.5], "range_without_RPBE": [3.6, 2.9, 2.5]}}, "from_the_gas": {"about": "Of an ideal gas that is trapped at every collision, and then either leaves or takes this step, on 15 sites a nm².", "collisions_per_site_and_s_at_10_Pa": [5700.0, 5200.0, 4800.0], "log10_chance_per_collision": {"rev-vdW-DF2": [0.0, 0.0, 0.0], "r²SCAN+rVV10": [0.0, 0.0, 0.0], "optB88-vdW": [0.0, 0.0, 0.0], "RPBE": [-13.6, -12.0, -10.8], "range": [13.6, 12.0, 10.8], "range_without_RPBE": [0.0, 0.0, 0.0]}}}, "in_rev-vdW-DF2": {"apart": {"cyclo[CH(SiCl3)CHCHCHCH]*": "C to 1 Si (×2); C to 1 Mo (×2)", "(Cp)*": "C to 1 Mo (×3); C to 1 Si (×2)", "SiCl3*": "Cl to 1 Mo (×2); Si to 1 Mo and 1 Si"}, "along_the_path": {"before": {"eV_against_the_top_on_the_structures_mesh": -0.68, "parting_Si2–C5_Å": 1.99, "bonded": "Si to 1 Si; Cl to 1 Mo (×2); C to 1 Mo (×2)"}, "top": {"eV_against_the_top_on_the_structures_mesh": 0.0, "parting_Si2–C5_Å": 3.15, "bonded": "Si to 1 Si; Cl to 1 Mo (×2); C to 1 Mo"}, "after": {"eV_against_the_top_on_the_structures_mesh": -1.24, "parting_Si2–C5_Å": 5.14, "bonded": "Si to 1 Mo; Cl to 1 Mo; C to 1 Si; C to 1 Mo (×2)"}}, "at_the_top": {"bonds_to_the_slab_Å": {"Si2–Si(s)": [2.36], "Cl3–Mo(s)": [2.53], "Cl4–Mo(s)": [2.63], "C11–Mo(s)": [2.38]}, "own_bonds_Å": {"Cl1–Si2": 2.09, "Si2–Cl3": 2.37, "Si2–Cl4": 2.32, "C5–C7": 1.42, "C7–C9": 1.39, "C9–C11": 1.46, "C5–C13": 1.4, "C11–C13": 1.44}, "bader_charge_e": -1.01, "bader_charges_e": {"Cl1": -0.72, "Si2": 1.29, "Cl3": -0.61, "Cl4": -0.64, "C5": -0.07, "C7": -0.04, "C9": -0.09, "C11": -0.23, "C13": -0.07}, "work_function_eV": {"clean": 4.45, "with_it": 4.8}, "d_band_centre_of_the_bonded_atoms_when_clean_eV": -0.11, "largest_move_of_a_slab_atom_Å": 0.09, "wavenumbers_cm-1": "32i 42 61 68 70 102 109 114 137 148 164 168 175 197 244 270 277 499 574 577 667 725 745 804 813 853 879 972 995 1038 1056 1106 1225 1294 1354 1395 1448 3051 3083 3096 3120 3137", "structure_Å": "Cl1 0.00 0.00 4.08; Si2 -0.55 1.14 2.41; Cl3 1.23 2.70 2.48; Cl4 -2.84 0.79 2.51; C5 -1.86 3.82 3.43; H6 -1.31 3.07 3.99; C7 -3.28 3.93 3.36; H8 -3.99 3.20 3.74; C9 -3.59 5.12 2.73; H10 -4.60 5.54 2.63; C11 -2.36 5.80 2.34; H12 -2.27 6.89 2.44; C13 -1.30 4.95 2.82; H14 -0.24 5.20 2.80; Si(s) -0.36 0.86 0.07; Mo(s) 1.34 2.92 -0.04; Mo(s) -2.97 1.41 -0.05; Mo(s) -2.10 5.87 -0.02"}}, "notes": ["cyclo[CH(SiCl3)CHCHCHCH]* is taken as it lands from the gas, with no full bond from its Si to the slab. A form with one may be much lower, and may be the one in which it lands on another face."], "run_times": ["a search for a fragment's poses with the learned potential PET-MAD (98 atoms): 791 s on 16 vCPUs (AMD EPYC).", "a search for a step's saddles with the learned potential PET-MAD (98 atoms): 4,844 s on 16 vCPUs (AMD EPYC).", "rev-vdW-DF2 search for a saddle and its ends in our DFT code, with the learned potential PET-MAD choosing the steps (98 atoms): 708 s on 16 vCPUs (Intel Xeon).", "rev-vdW-DF2 relaxation of a slab in our DFT code (84 atoms): 23 s on 16 vCPUs (AMD EPYC).", "rev-vdW-DF2 single point on a slab in our DFT code, with a search for lower electronic states, 3 runs (84 to 98 atoms): 23 to 313 s each on 16 vCPUs (AMD EPYC).", "r²SCAN+rVV10 single point on a slab in our DFT code, with a search for lower electronic states, 2 runs (84 to 98 atoms): 89 to 277 s each on 16 vCPUs (AMD EPYC, Intel Xeon).", "optB88-vdW single point on a slab in our DFT code, with a search for lower electronic states, 2 runs (84 to 98 atoms): 34 to 65 s each on 16 vCPUs (AMD EPYC).", "RPBE single point on a slab in our DFT code, with a search for lower electronic states, 2 runs (84 to 98 atoms): 35 to 37 s each on 16 vCPUs (AMD EPYC).", "searches for saddles and their ends with a learned potential, and not DFT (98 atoms): 22 s on one shared H100.", "rev-vdW-DF2 force constants of an adsorbate by finite differences in our DFT code, 3 runs (98 atoms): 361 to 830 s each on 16 vCPUs (AMD EPYC, Intel Xeon)."]}